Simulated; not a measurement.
{"formula": "CeRh6Ge4", "space_group": "P-6m2", "property": "plasma frequency and Fermi velocity", "method": {"name": "r²SCAN", "program": "The DFT code and BoltzTraP2 26.3.1", "known_error": "In our tests on 28 metals, its plasma frequencies missed the measured ones by 13% in the median and were mostly too high, most of all in the magnets Fe and FeSn, at 1.7 and 2.6 times the measured."}, "notes": ["BoltzTraP2 interpolated the bands from 13838 irreducible k-points. The sums over the Fermi surface are at 300 K, without spin–orbit coupling, averaged over magnetic domains. The plasma frequency is Drude's, unscreened. All electrons are taken to have one mean free path λ, which isn't calculated. Correlations that make electrons heavier are left out.", "These are the figures of the magnetic order that is given, and can change much with that order.", "Where Ce's 4f states lie at the Fermi level, their correlation can make the real velocity and plasma frequency far lower.", "The remaining notes are on the crystal's structure and ground state.", "r²SCAN leaves the 4f electron of trivalent Ce at the Fermi level, which can make an insulator a metal. A partly filled 4f shell has several states in r²SCAN, and a calculation can end in one that is up to 0.1 eV per atom above the lowest.", "r²SCAN can give a metal moments that are too large, or that the real one lacks, and can choose the wrong order."], "caution": "The crystal's structure or ground state is in some doubt; see the notes after the results.", "structure": {"cell": {"a": 7.161, "c": 3.859}, "sites": [["Ce", "1a", 0, 0, 0], ["Rh", "3j", 0.5329, 0.4671, 0], ["Rh", "3k", 0.1999, 0.8001, 0.5], ["Ge", "1c", "1/3", "2/3", 0], ["Ge", "3k", 0.801, 0.199, 0.5]], "relaxed_in": "r²SCAN", "starting_structure": "a calculated one from the Materials Project"}, "values": {"plasma_frequency_eV": 2.29, "rms_fermi_velocity_1e5_m_per_s": 2.21, "resistivity_times_mean_free_path_1e-16_ohm_m2": 25.7, "lowest_plasma_frequency_eV": 2.04, "highest_plasma_frequency_eV": 2.72, "resistivity_times_mean_free_path_along_best_axis_1e-16_ohm_m2": 17.9, "resistivity_times_mean_free_path_along_worst_axis_1e-16_ohm_m2": 32.9}, "ground_state": {"method": "r²SCAN", "program": "dft", "energy_above_hull_meV_per_atom": 0, "magnetic_order": "antiferromagnetic"}, "notes_on_the_results": {"notes": ["The plasma frequency is 2.04 eV in the ab plane and 2.72 along c, with a root mean square of 2.29. On their own k-mesh, these sums have 0.64 states per eV and atom at the Fermi level.", "The resistivity times λ is 32.9 × 10⁻¹⁶ Ω m² in the ab plane and 17.9 along c, with a harmonic mean of 25.7.", "The remaining notes are on the crystal's structure and ground state.", "In its magnetic order, a distortion shifts atoms by up to 0.01 Å, which is averaged out in the structure that is given."]}, "run_times": {"this_property": ["r²SCAN single point with band energies, 78 runs (22 atoms, 270 k-points, spin-polarised): from 14 min (bands at 50 k-points) to 49 min (bands at 314 k-points) on 16 vCPUs, summing to 34 h.", "BoltzTraP2, band interpolation and Boltzmann transport, 5 runs (22 atoms, 22 bands): from 4 s (297 irreducible k-points) to 34 s (1,920 irreducible k-points) on 4 vCPUs, summing to 57 s.", "BoltzTraP2, band interpolation and Boltzmann transport, 2 runs (22 atoms, 22 bands): 89 s (5,080 irreducible k-points) and 12 min (13,838 irreducible k-points) on 32 vCPUs.", "Together these used 545 vCPU-hours."]}}